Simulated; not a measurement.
{"formula": "Sr2Sc2O5", "space_group": "C2/m", "property": "Seebeck coefficient against doping and temperature", "of": {"carriers": "electrons"}, "method": {"name": "Boltzmann equation at a constant relaxation time, on HSE06's bands with spin–orbit coupling, as our own script fitted them to its levels and r²SCAN's", "program": "The DFT code and BoltzTraP2 26.3.1", "known_error": "In our only tests with gaps over 1 eV in r²SCAN, on three oxides and TiCoSb, whose gaps reach 2.2 eV, it fell short of all 14 measured coefficients, typically by a third."}, "notes": ["BoltzTraP2 interpolated the bands from 406 k-points that symmetry leaves distinct, and misses further points near the edges by about 2 meV.", "Each mass is that of one parabolic band with as many electrons and the same conductivity or Seebeck coefficient.", "The values without an axis are for grains of all orientations side by side. In so low a symmetry the axes are the conductivity's principal ones, which are found anew at each doping and temperature.", "While one sign of carrier conducts, the coefficient depends on how the relaxation time changes with energy, and not on its length. The second set of values has scattering in proportion to the density of states, which in doped crystals missed measurements by more, nearly always falling short, and sometimes had the wrong sign.", "The highest power factor is sought among the dopings of 10¹⁷ to 10²¹ per cm³ that give the coefficient the carriers' own sign, and leave the Fermi level within 0.5 eV of the gap.", "Doping only moves the Fermi level in the static crystal's bands, which is crude at 10²¹ per cm³. Phonon drag and polarons are left out, and whether the crystal can be so doped or so heated isn't calculated.", "The remaining notes are on the crystal's structure and ground state.", "The gap in r²SCAN is typically 20 to 30% too narrow, by our tests."], "values": {"net_doping_per_cm3": [1e+18, 1e+19, 1e+20, 1e+21], "seebeck_coefficient_microvolt_per_K": {"300 K": [-556, -359, -175, -49], "600 K": [-648, -450, -257, -94], "900 K": [-701, -503, -307, -130]}, "seebeck_coefficient_with_scattering_by_density_of_states_microvolt_per_K": {"300 K": [-504, -308, -135, -28], "600 K": [-598, -400, -210, -53], "900 K": [-646, -448, -253, -76]}, "seebeck_coefficient_by_axis_microvolt_per_K": {"best conducting": {"300 K": [-558, -361, -176, -52], "600 K": [-651, -453, -259, -99], "900 K": [-706, -508, -312, -136]}, "second": {"300 K": [-556, -360, -177, -47], "600 K": [-650, -452, -258, -89], "900 K": [-700, -501, -305, -124]}, "third": {"300 K": [-553, -356, -170, -47], "600 K": [-642, -444, -250, -90], "900 K": [-695, -496, -301, -125]}}, "conductivity_over_relaxation_time_1e18_per_ohm_m_s": {"300 K": [0.037, 0.37, 3.6, 36], "600 K": [0.036, 0.36, 3.6, 35], "900 K": [0.035, 0.35, 3.5, 32]}, "conductivity_over_relaxation_time_by_axis_1e18_per_ohm_m_s": {"best conducting": {"300 K": [0.048, 0.48, 4.8, 48], "600 K": [0.048, 0.48, 4.8, 47], "900 K": [0.047, 0.47, 4.7, 45]}, "second": {"300 K": [0.035, 0.35, 3.5, 36], "600 K": [0.035, 0.35, 3.5, 34], "900 K": [0.034, 0.34, 3.4, 31]}, "third": {"300 K": [0.027, 0.27, 2.6, 24], "600 K": [0.026, 0.25, 2.5, 23], "900 K": [0.024, 0.24, 2.4, 21]}}, "fermi_level_above_the_conduction_band_bottom_eV": {"300 K": [-0.1, -0.04, 0.03, 0.21], "600 K": [-0.26, -0.14, -0.01, 0.2], "900 K": [-0.44, -0.26, -0.07, 0.18]}, "conductivity_mass_in_electron_masses": {"300 K": [0.77, 0.77, 0.77, 0.79], "600 K": [0.78, 0.78, 0.78, 0.81], "900 K": [0.81, 0.81, 0.81, 0.87]}, "seebeck_mass_in_electron_masses": {"300 K": [1.6, 1.6, 1.7, 1.7], "600 K": [1.7, 1.7, 1.7, 1.7], "900 K": [1.7, 1.7, 1.7, 1.7]}, "highest_power_factor_over_relaxation_time_1e10_W_per_m_K2_s": {"300 K": 12, "600 K": 33, "900 K": 55}, "doping_at_that_power_factor_per_cm3": {"300 K": 2e+20, "600 K": 5e+20, "900 K": 8e+20}, "seebeck_coefficient_at_that_power_factor_microvolt_per_K": {"300 K": -123, "600 K": -138, "900 K": -148}, "gap_of_these_bands_eV": 5.26}, "structure": {"cell": {"a": 11.486, "b": 4.15, "c": 6.101, "beta": 114.1}, "sites": [["Sr", "4i", 0.3861, 0, 0.6888], ["Sc", "4i", 0.1429, 0, 0.8654], ["O", "2a", 0, 0, 0], ["O", "4i", 0.1483, 0, 0.5502], ["O", "4i", 0.3387, 0, 0.0712]], "relaxed_in": "r²SCAN", "starting_structure": "a calculated one from the Alexandria database"}, "ground_state": {"method": "r²SCAN", "program": "dft", "energy_above_hull_meV_per_atom": 92, "magnetic_order": "none"}, "notes_on_the_results": {"notes": ["The bands are r²SCAN's, corrected by a fit to HSE06's own levels at 55 k-points. Near the edges the fit misses a point that is left out of it by about 5 meV, on average.", "The bands have a gap of 5.26 eV, against a gap of 4.14 eV in r²SCAN with spin–orbit coupling.", "Within 0.3 eV of their bottom, the conduction bands have minima at a point near k = (1, 0.33, 0) (2 valleys) and at Γ (one valley). Here k is in the reciprocal axes of the conventional cell. Valleys with a barrier of under 15 meV between them count as one."]}, "run_times": {"this_property": ["r²SCAN+SOC single point with band energies, 6 runs (9 atoms, 72 k-points): from 8 s (bands at 15 k-points) to 18 s (bands at 98 k-points) on 16 vCPUs, summing to 79 s.", "Gaussian-process model of a hybrid's correction to the bands, 3 runs: 2 to 3 s each on 4 vCPUs (AMD EPYC), summing to 7 s.", "HSE06+SOC single point with band energies, 2 runs (9 atoms, 45 k-points, light settings): 52 s (bands at 18 k-points) and 57 s (bands at 22 k-points) on 16 vCPUs (AMD EPYC).", "BoltzTraP2, band interpolation and Boltzmann transport (9 atoms, 9 bands, 406 irreducible k-points): 11 s on 4 vCPUs (Intel Xeon).", "BoltzTraP2, band interpolation and search for valleys (9 atoms, 9 bands, 406 irreducible k-points): 6 s on 4 vCPUs (Intel Xeon).", "Together these used 52 vCPU-minutes."]}}